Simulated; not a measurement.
{"formula": "MgIr3P2", "space_group": "C2/m", "property": "Bader charges", "method": {"name": "r²SCAN, with Bader's analysis of the density", "program": "our DFT code", "known_error": "In our tests on over 100 crystals, our DFT code's and VASP's mean charges of an element differed by 0.01 e in the median, and by about 0.3 e at most, in perchlorates, where our DFT code's match a calculation with all the electrons."}, "notes": ["Sites are numbered by element in the order of the structure's list, and are given only where an element's atoms differ by 0.05 e or more.", "A Bader charge is not an oxidation state: in a salt it's usually smaller, and in an alloy it also counts how the atoms share the space.", "Our own script averages the atoms' charges, and gives any maximum of the density on a bond between two like atoms of a non-metal or metalloid to those atoms.", "Electrons between the atoms, as in an electride, count as an atom's unless the density has a maximum there.", "The values leave out spin–orbit coupling."], "structure": {"cell": {"a": 15.489, "b": 3.875, "c": 9.419, "beta": 105.83}, "sites": [["Mg", "2a", 0, 0, 0], ["Mg", "4i", 0.1679, 0, 0.7194], ["Ir", "2d", 0, 0.5, 0.5], ["Ir", "4i", 0.0222, 0, 0.2992], ["Ir", "4i", 0.2159, 0, 0.3997], ["Ir", "4i", 0.3172, 0, 0.0569], ["Ir", "4i", 0.3754, 0, 0.7959], ["P", "4i", 0.1917, 0, 0.1356], ["P", "4i", 0.3619, 0, 0.5436], ["P", "4i", 0.4508, 0, 0.2213]], "relaxed_in": "r²SCAN", "starting_structure": "a calculated one from the Alexandria database"}, "values": {"mean_charges_e": {"Mg": 1.69, "Ir": -0.53, "P": -0.05}, "charges_of_unlike_sites_e": {"Ir1": -0.28, "Ir2": -0.57, "Ir3": -0.43, "Ir4": -0.66, "Ir5": -0.57, "P1": -0.12, "P2": 0.01, "P3": -0.04}, "mean_basin_volumes_Å3": {"Mg": 5.9, "Ir": 18.9, "P": 14.0}}, "ground_state": {"method": "r²SCAN", "program": "our DFT code", "energy_above_hull_meV_per_atom": 61, "magnetic_order": "none"}, "run_times": {"this_property": ["Our DFT code, r²SCAN single point with Bader charges (18 atoms, 400 k-points): 24 s on 16 vCPUs (AMD EPYC)."]}}